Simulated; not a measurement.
{"formula": "Ba6Au5As", "space_group": "Immm", "property": "relaxed structure and formation energy", "method": {"name": "r²SCAN", "program": "our DFT code", "known_error": "On alloys and other crystals with few anions or none in our tests, it missed measured formation enthalpies by 0.05 eV per atom and volumes by 1.5% on average. Its competing phases and elements may have used any of our builds. Put on one zero, their energies agreed within 0.13 meV per atom in nine of ten, but about one magnetic run in fifty ended in another state."}, "notes": ["A learned potential took the relaxation's first steps, and DFT finished it. No distortion of lower symmetry was looked for, except any that an order of spins or orbitals brings, so the crystal may be unstable against one.", "The values with spin–orbit coupling rest on a further run, with no atom moved. All the others leave it out. In our tests on six compounds, our DFT code and VASP differed by 0.01 eV per atom on average in the coupling's effect on the formation energy.", "The hull is built from a list of measured and predicted phases of these elements, in the same method. Most of those were relaxed by a learned potential and then loosely by DFT, which in a few left the potential's cell as it was.", "In our tests the cohesive energies of 22 transition metals missed by 0.4 eV per atom on average, and a compound carries its elements' errors in proportion.", "The states at the Fermi level are averaged over about 0.1 eV.", "A label such as Ba1 counts that element's sites, in the structure's order.", "The formation energy is relative to bcc Ba, fcc Au and black As (not its usual form).", "Our list of phases has no other structure of this formula, so none was compared."], "structure": {"cell": {"a": 5.624, "b": 7.98, "c": 17.036}, "sites": [["Ba", "4g", 0, 0.258, 0], ["Ba", "8l", 0, 0.2469, 0.3361], ["Au", "2b", 0, 0.5, 0.5], ["Au", "4i", 0, 0, 0.1671], ["Au", "4j", 0.5, 0, 0.3257], ["As", "2c", 0.5, 0.5, 0]], "relaxed_in": "r²SCAN", "before_relaxation": {"source": "a calculated one from the Alexandria database", "space_group": "Immm", "cell": {"a": 5.701, "b": 8.057, "c": 17.211}, "sites": [["Ba", "4g", 0, 0.2585, 0], ["Ba", "8l", 0, 0.2467, 0.3362], ["Au", "2b", 0, 0.5, 0.5], ["Au", "4i", 0, 0, 0.1676], ["Au", "4j", 0.5, 0, 0.3269], ["As", "2c", 0.5, 0.5, 0]]}}, "values": {"formation_energy_eV_per_atom": -0.87, "energy_above_hull_meV_per_atom": 43, "cohesive_energy_eV_per_atom": 3.55, "band_gap_eV": 0.0, "states_at_fermi_level_per_eV_per_atom": 0.71, "unenhanced_sommerfeld_coefficient_mJ_per_K2_per_mol_of_atoms": 1.68, "density_g_per_cm3": 8.18, "volume_Å3_per_atom": 31.86, "magnetic_order": "none", "formation_energy_with_spin_orbit_eV_per_atom": -0.855, "band_gap_with_spin_orbit_eV": 0.0, "states_at_fermi_level_with_spin_orbit_per_eV_per_atom": 0.69, "dimensions_of_bonding": 3, "is_polar": false, "nearest_neighbours_Å": {"Ba–As": 3.41, "Ba–Au": 3.42}, "neighbours": {"Ba1": "2 As at 3.41 Å and 6 Au (2 at 3.49, 2 at 3.51 and 2 at 3.54 Å)", "Ba2": "1 As at 3.42 Å and 7 Au at 3.42 to 3.49 Å", "Au1": "8 Ba (4 at 3.45 and 4 at 3.49 Å)", "Au2": "8 Ba (4 at 3.46, 2 at 3.49 and 2 at 3.51 Å)", "Au3": "8 Ba (2 at 3.42, 4 at 3.44 and 2 at 3.54 Å)", "As": "8 Ba (4 at 3.41 and 4 at 3.42 Å) [AsBa₈ cube]"}, "shortest_distances_of_other_pairs_Å": {"Ba–Ba": 3.86, "Au–Au": 3.9}, "lowest_mixture_of_other_formulas": [{"formula": "BaAu", "space_group": "Pnma", "share_of_atoms": 0.633, "formation_energy_eV_per_atom": -0.789, "structure_is_from": "the Materials Project"}, {"formula": "Ba8AuAs5", "space_group": "I-4", "share_of_atoms": 0.233, "formation_energy_eV_per_atom": -1.308, "structure_is_from": "Alexandria"}, {"formula": "Ba3Au5", "space_group": "Cmcm", "share_of_atoms": 0.133, "formation_energy_eV_per_atom": -0.81, "structure_is_by_analogy": true}], "energy_above_that_mixture_meV_per_atom": 43}, "notes_on_the_results": {"notes": ["No lower state came from starting with parallel or opposed spins."]}, "run_times": {"relaxation_and_ground_state": ["The learned potential PET-MAD, first guess at the structure, which DFT may not use (12 atoms): 12 s on 4 vCPUs (AMD EPYC).", "Our DFT code, r²SCAN single point, 10 runs (12 atoms): from 13 s (96 k-points, light settings) to 40 s (96 k-points, spin-polarised, light settings) on 4 vCPUs (AMD EPYC), summing to 4.4 min.", "Our DFT code, r²SCAN single point (12 atoms, 243 k-points): 13 s on 16 vCPUs (AMD EPYC).", "Our DFT code, r²SCAN relaxation (12 atoms, 120 k-points, 4 steps): 12 s on 16 vCPUs (AMD EPYC).", "Our DFT code, r²SCAN single point with band energies (12 atoms, 135 k-points, bands at 116 k-points): 21 s on 16 vCPUs (AMD EPYC).", "Our DFT code, r²SCAN single point with density of states (12 atoms, 48 k-points, 384-point k-mesh for the density of states): 14 s on 16 vCPUs (AMD EPYC).", "Our DFT code, r²SCAN+SOC single point with density of states (12 atoms, 48 k-points, 384-point k-mesh for the density of states): 45 s on 16 vCPUs (AMD EPYC).", "Together these used 46 vCPU-minutes."]}}